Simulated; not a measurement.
{"step": "Ti(cyclo[CCHCHCHCHCH])(C6H6)* → Ti(C6H6)* + cyclo[CCHCHCHCHCH]*", "abbreviations": {"C6H6": "benzene, C6H6"}, "face": "C54-TiSi₂(131)", "about": "Part of a network of reactions for the thermal atomic layer deposition of TiSi2 on itself. The slab was cut from the crystal at rev-vdW-DF2's lattice (a = 4.805, b = 8.267, c = 8.541 Å), and is 7.5 Å thick, with its lowest 50% of atoms held and Si and Ti outermost. In rev-vdW-DF2 its surface energy is 10% above that of the lowest face that was tried, (111), at chemical potentials midway between those of the film's equilibria with its two neighbouring solids. In rev-vdW-DF2's tests of this slab with Cl, CO and an adatom, a finer k-mesh than the energies' moved an energy of adsorption by up to 0.01 eV (0.8%), a wider cell (where the site was the same) by 0.008 eV (0.5%), and more held layers by 0.01 eV (0.7%), where the percentages are of those energies' mean size. By rev-vdW-DF2's static energies this ending would take up more Si even at the film's Si-poor limit, so a lone fragment here binds to a face that would probably be partly covered. The film is taken to be this form of the crystal, though it may grow in another, or be amorphous.", "method": "Plane-wave PAW DFT in our DFT code. rev-vdW-DF2 made the structures and vibrations, from starts that learned potentials proposed, and r²SCAN+rVV10, optB88-vdW and RPBE are single points on those structures. optB88-vdW is close kin to rev-vdW-DF2, so their agreement shows little, and RPBE has no dispersion, so it binds large fragments too weakly. A star marks what is adsorbed. Each fragment is alone in its cell on a clean face, where a film that grows is crowded and rough. Energies are electronic, with no zero-point energy unless they say so. The slab is Ti40Si80, with its lowest 60 atoms held, in a cell of 1.84 nm² by 27.5 Å, with a dipole correction. Its k-mesh is 2×2 shifted for structures and 3×3 for energies, which are extrapolated from a Gaussian smearing of 0.2 eV. Each energy had a search for lower electronic states. rev-vdW-DF2's also tested for a magnet, and the other methods have spin only where it found one. Wavenumbers are with the slab held still, so by the reduced mass the stretch of a bond to one of its atoms is too low, by up to about half where that atom is much the lighter. Reactants and products are each at their lowest found, and apart, from runs that aren't among those timed here. Atoms count as bonded within 1.22 times the sum of their covalent radii plus 0.1 Å, and hollows of different stacking aren't told apart.", "search": "The learned potential PET-MAD began 32 scans, and refined the lowest, which it also tried at 24 other places. Another learned potential climbed from 32 copies of the lowest tops. DFT tried 2 of the lowest paths, and a lower one may exist. Moves between sites and conformers are taken to be faster than the step. One calculator jumped between all these structures, which is the likely cause of any warning on its trajectory's energy.", "known_errors": ["Against 15 barriers of small molecules on Ru, Rh, Ir and NiAl, derived from measurements (three are those of functionals that match molecular beams, one of them RPBE), the mean absolute error was 0.41 eV (46% of the mean size) in rev-vdW-DF2, 0.50 (55%) in r²SCAN+rVV10, 0.35 (39%) in optB88-vdW and 0.16 (18%) in RPBE. On average rev-vdW-DF2 put the 7 from the gas 0.56 eV (77%) too low, the 5 splittings on the surface 0.29 eV (31%) too low and the 3 recombinations 0.28 eV (22%) too high. In rev-vdW-DF2, 29 differences between them of over 0.2 eV (0.87 on average) were 58% off, and 86% had the right sign. So rev-vdW-DF2 missed our pass mark (0.2 eV and 25%, with differences under 50% off and 85% right in sign). RPBE met it. Trends between faces are barely tested. No measured case had a halogen, a precursor or a large ligand, or was on Mo or a silicide.", "In all 26 whole reactions that were checked against tabulated enthalpies (of metal halides, carbonyls and RuO₄), all four methods put the way from the gaseous precursor to the film too far uphill, by a mean 1.6 to 1.9 eV a molecule (47% to 57% of the mean size). Their spread doesn't show this error, and how it's shared among the steps is unknown.", "A random 162 steps were searched again on PET-MAD alone, about three times as hard and from another seed. In rev-vdW-DF2 its top was over 0.1 eV lower (about 14% of a typical barrier) in 24, and that much higher in 11. Only 10 of the lower ones were converged saddles that lead to the products, and those were at most 0.5 eV lower.", "As a test of the program alone, VASP made r²SCAN+rVV10 single points on the same structures for 1099 steps of smaller fragments without spin. Its barriers differed from our DFT code's by a mean 0.004 eV (0.6% of their mean size), and by at most 0.03."], "outcome": "The top is a saddle that was converged on DFT's forces, with a negative curvature along its mode. DFT relaxations from its two sides gave the structures before and after it. Those could stop at 0.05 eV/Å, so either may be a shelf and no true minimum.", "top_above_the_reactants_eV": {"rev-vdW-DF2": 0.76, "r²SCAN+rVV10": 0.83, "optB88-vdW": 0.8, "RPBE": 0.69, "range": "0.14 eV, 18% of their mean size (0.07 eV without RPBE)"}, "reaction_energy_eV": {"rev-vdW-DF2": -0.38, "r²SCAN+rVV10": -0.36, "optB88-vdW": -0.24, "RPBE": -0.13, "range": "0.25 eV, 90% of their mean size (0.14 eV without RPBE)", "signs": "agree"}, "rates": {"about": "By transition-state theory, at kT/h over the highest in free energy of the top and the two sides, with no tunnelling, diffusion or count of equivalent paths. Where two fragments meet, a constant is per site, and is to be multiplied by both coverages. The adsorbate's atoms vibrate harmonically on a rigid slab, with imaginary modes and those under 50 cm⁻¹ raised to that, which understates the entropy of what is loosely bound.", "°C": [200, 300, 400], "forward": {"rev-vdW-DF2_zero_point_change_to_the_top_eV": -0.03, "rev-vdW-DF2_prefactor_over_the_top_at_300_°C_per_s": "3.1e+12", "log10_rate_constant_per_s": {"rev-vdW-DF2": [4.7, 6.1, 7.1], "r²SCAN+rVV10": [4.0, 5.5, 6.6], "optB88-vdW": [4.3, 5.8, 6.8], "RPBE": [5.4, 6.7, 7.6], "range": [1.4, 1.2, 1.0], "range_without_RPBE": [0.7, 0.6, 0.5]}}, "backward": {"rev-vdW-DF2_zero_point_change_to_the_top_eV": -0.04, "rev-vdW-DF2_prefactor_over_the_top_at_300_°C_per_s": "6.0e+13", "log10_rate_constant_per_s": {"rev-vdW-DF2": [2.0, 4.1, 5.6], "r²SCAN+rVV10": [1.4, 3.7, 5.2], "optB88-vdW": [3.1, 5.0, 6.4], "RPBE": [5.4, 6.9, 8.0], "range": [4.0, 3.2, 2.8], "range_without_RPBE": [1.7, 1.3, 1.2]}}}, "in_rev-vdW-DF2": {"apart": {"Ti(cyclo[CCHCHCHCHCH])(C6H6)*": "Ti to 3 Si and 2 Ti; C to 1 Ti (×3); H to 1 Ti", "Ti(C6H6)*": "Ti to 3 Si and 2 Ti; C to 1 Ti", "cyclo[CCHCHCHCHCH]*": "C to 1 Si and 1 Ti; C to 1 Ti (×5)"}, "along_the_path": {"before": {"eV_against_the_top_on_the_structures_mesh": -0.73, "parting_Ti1–C14_Å": 2.27, "bonded": "Ti to 3 Si and 2 Ti; C to 1 Ti (×3); H to 1 Ti"}, "top": {"eV_against_the_top_on_the_structures_mesh": 0.0, "parting_Ti1–C14_Å": 3.13, "bonded": "Ti to 3 Si and 2 Ti; C to 1 Ti; C to 1 Si and 1 Ti"}, "after": {"eV_against_the_top_on_the_structures_mesh": -0.21, "parting_Ti1–C14_Å": 4.14, "bonded": "Ti to 3 Si and 2 Ti; C to 1 Ti; C to 1 Si"}}, "at_the_top": {"bonds_to_the_slab_Å": {"Ti1–Si(s)": [2.55, 2.62, 2.77], "Ti1–Ti(s)": [3.07, 3.08], "C2–Ti(s)": [2.38], "C14–Si(s)": [2.05], "C14–Ti(s)": [2.46]}, "own_bonds_Å": {"Ti1–C2": 2.32, "Ti1–C4": 2.31, "C2–C4": 1.44, "Ti1–C6": 2.36, "C4–C6": 1.41, "Ti1–C8": 2.33, "C6–C8": 1.42, "Ti1–C10": 2.32, "C8–C10": 1.42, "Ti1–C12": 2.38, "C2–C12": 1.43, "C10–C12": 1.42, "C14–C15": 1.43, "C15–C17": 1.4, "C17–C19": 1.39, "C19–C21": 1.4, "C14–C23": 1.42, "C21–C23": 1.39}, "bader_charge_e": -0.2, "bader_charges_e": {"Ti1": 1.24, "C2": -0.29, "C4": -0.13, "C6": -0.11, "C8": -0.14, "C10": -0.14, "C12": -0.17, "C14": -0.68, "C15": -0.09, "C17": -0.01, "C19": -0.02, "C21": -0.02, "C23": -0.05}, "work_function_eV": {"clean": 4.37, "with_it": 3.76}, "d_band_centre_of_the_bonded_atoms_when_clean_eV": 0.95, "largest_move_of_a_slab_atom_Å": 0.21, "wavenumbers_cm-1": "114i 47 62 72 75 86 125 151 160 167 183 205 308 322 343 362 375 384 388 583 588 594 602 615 672 693 729 777 809 812 836 845 880 900 934 938 955 967 977 982 988 1014 1023 1062 1101 1119 1129 1145 1166 1265 1300 1317 1359 1390 1397 1406 1435 1436 1453 1523 1540 2779 2979 3013 3014 3067 3077 3096 3099 3102 3114 3123", "structure_Å": "Ti1 0.00 0.00 1.63; C2 0.90 2.02 2.33; H3 1.08 3.06 1.95; C4 -0.31 1.78 3.07; H5 -1.12 2.51 3.04; C6 -0.39 0.63 3.87; H7 -1.30 0.44 4.45; C8 0.63 -0.35 3.84; H9 0.51 -1.28 4.40; C10 1.81 -0.14 3.07; H11 2.60 -0.89 3.05; C12 1.97 1.09 2.40; H13 2.94 1.35 1.96; C14 -0.99 -2.96 1.83; C15 -1.82 -2.10 2.61; H16 -2.48 -1.39 2.10; C17 -1.96 -2.28 3.99; H18 -2.68 -1.67 4.54; C19 -1.17 -3.22 4.66; H20 -1.28 -3.36 5.74; C21 -0.26 -4.00 3.93; H22 0.37 -4.73 4.45; C23 -0.21 -3.91 2.55; H24 0.41 -4.63 1.99; Si(s) 1.46 -0.25 -0.53; Si(s) -1.38 -0.99 -0.56; Si(s) -1.46 1.44 0.12; Ti(s) 1.34 2.22 -0.01; Ti(s) 0.59 -2.54 -0.01; Si(s) -1.95 -3.33 0.06"}}, "notes": ["Whatever has over nine atoms other than H is in a wider cell than the rest. Each energy is taken against its own cell's clean slab."], "run_times": ["a search for a fragment's poses with the learned potential PET-MAD (144 atoms): 1,544 s on 16 vCPUs (Intel Xeon).", "a search for a step's saddles with the learned potential PET-MAD (144 atoms): 3,211 s on 16 vCPUs (Intel Xeon).", "rev-vdW-DF2 search for a saddle and its ends in our DFT code, with the learned potential PET-MAD choosing the steps (144 atoms): 1,616 s on 16 vCPUs (AMD EPYC).", "rev-vdW-DF2 relaxation of a slab in our DFT code (120 atoms): 102 s on 16 vCPUs (AMD EPYC).", "rev-vdW-DF2 single point on a slab in our DFT code, with a search for lower electronic states, 3 runs (120 to 144 atoms): 76 to 1,393 s each on 16 vCPUs (AMD EPYC, Intel Xeon).", "r²SCAN+rVV10 single point on a slab in our DFT code, with a search for lower electronic states, 2 runs (120 to 144 atoms): 217 to 284 s each on 16 vCPUs (AMD EPYC).", "optB88-vdW single point on a slab in our DFT code, with a search for lower electronic states, 2 runs (120 to 144 atoms): 125 to 223 s each on 16 vCPUs (AMD EPYC, Intel Xeon).", "RPBE single point on a slab in our DFT code, with a search for lower electronic states, 2 runs (120 to 144 atoms): 221 to 267 s each on 16 vCPUs (Intel Xeon).", "searches for saddles and their ends with a learned potential, and not DFT (144 atoms): 39 s on one shared H100.", "rev-vdW-DF2 force constants of an adsorbate by finite differences in our DFT code, 4 runs (144 atoms): 1,291 to 3,088 s each on 16 vCPUs (AMD EPYC, Intel Xeon)."]}